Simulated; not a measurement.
{"formula": "La2Pt4Ge3Si", "space_group": "P-4m2", "property": "Bader charges", "method": {"name": "r²SCAN, with Bader's analysis of the density", "program": "our DFT code", "known_error": "In our tests on over 100 crystals, our DFT code's and VASP's mean charges of an element differed by 0.01 e in the median, and by about 0.3 e at most, in perchlorates, where our DFT code's match a calculation with all the electrons."}, "notes": ["Sites are numbered by element in the order of the structure's list, and are given only where an element's atoms differ by 0.05 e or more.", "A Bader charge is not an oxidation state: in a salt it's usually smaller, and in an alloy it also counts how the atoms share the space.", "Our own script averages the atoms' charges, and gives any maximum of the density on a bond between two like atoms of a non-metal or metalloid to those atoms.", "Electrons between the atoms, as in an electride, count as an atom's unless the density has a maximum there.", "The values leave out spin–orbit coupling."], "structure": {"cell": {"a": 4.392, "c": 9.944}, "sites": [["La", "2g", 0, 0.5, 0.256], ["Pt", "1a", 0, 0, 0], ["Pt", "1b", 0.5, 0.5, 0], ["Pt", "2g", 0, 0.5, 0.616], ["Ge", "1c", 0.5, 0.5, 0.5], ["Ge", "2g", 0, 0.5, 0.8694], ["Si", "1d", 0, 0, 0.5]], "relaxed_in": "r²SCAN", "starting_structure": "a calculated one from the Alexandria database"}, "values": {"mean_charges_e": {"La": 1.65, "Pt": -1.21, "Ge": 0.28, "Si": 0.69}, "charges_of_unlike_sites_e": {"Pt1": -0.91, "Pt2": -0.91, "Pt3": -1.5, "Ge1": 0.33, "Ge2": 0.26}, "mean_basin_volumes_Å3": {"La": 20.8, "Pt": 22.8, "Ge": 15.3, "Si": 13.2}}, "ground_state": {"method": "r²SCAN", "program": "our DFT code", "energy_above_hull_meV_per_atom": 15, "magnetic_order": "none"}, "run_times": {"this_property": ["Our DFT code, r²SCAN single point with Bader charges (10 atoms, 486 k-points): 52 s on 4 vCPUs (AMD EPYC)."]}}